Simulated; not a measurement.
{"formula": "GaAlAs2", "space_group": "I-42d", "property": "shifts of the vibrations at Γ with pressure", "method": {"name": "harmonic modes at Γ, from force constants by perturbation theory in r²SCAN, in cells with 2% less and more volume, with the shape and atoms relaxed", "program": "The DFT code, with our own scripts for the modes and their slopes", "known_error": "In our tests on 14 insulators without moments, half of 62 measured slopes, all under 10 cm⁻¹ per GPa, were met within 0.4, and nine in ten within 1.1."}, "notes": ["A Grüneisen parameter is −d ln ν/d ln V, and a slope is that times the frequency over the bulk modulus, both at zero pressure and 0 K.", "In our tests, two codes' Grüneisen parameters differed by up to 0.15 for lines above 170 cm⁻¹, and mostly by up to 0.4 for those from 90 to 150, and none under 90 was compared. For a line near 90 cm⁻¹ that pressure softens fast, they were −5.9 and −4.4.", "Polar modes are taken at their transverse frequencies.", "The remaining notes are on the crystal's structure and ground state.", "The gap in r²SCAN is typically 20 to 30% too narrow, by our tests."], "structure": {"cell": {"a": 5.672, "c": 11.349}, "sites": [["Ga", "4a", 0, 0, 0], ["Al", "4b", 0, 0, 0.5], ["As", "8d", 0.2501, 0.25, 0.125]], "relaxed_in": "r²SCAN", "starting_structure": "a calculated one from the Alexandria database"}, "values": {"highest_mode_slope_cm-1_per_GPa": 6.1, "highest_mode_gruneisen_parameter": 1.23, "least_gruneisen_parameter_of_modes_from_50_cm-1": -1.1, "modes": [{"frequency_cm-1": 91, "symmetry": "E", "allowed_in": "Raman and infrared", "gruneisen_parameter": -1.1, "slope_cm-1_per_GPa": -1.3, "kinetic_energy_and_motion": "As 50%, Ga 42%"}, {"frequency_cm-1": 115, "symmetry": "B1", "allowed_in": "Raman", "gruneisen_parameter": -0.1, "slope_cm-1_per_GPa": -0.2, "kinetic_energy_and_motion": "As 44%, Ga 44%"}, {"frequency_cm-1": 117, "symmetry": "B2", "allowed_in": "Raman and infrared", "gruneisen_parameter": -0.2, "slope_cm-1_per_GPa": -0.3, "kinetic_energy_and_motion": "As 51%, Ga 31%, Al 18%"}, {"frequency_cm-1": 131, "symmetry": "E", "allowed_in": "Raman and infrared", "gruneisen_parameter": -0.2, "slope_cm-1_per_GPa": -0.4, "kinetic_energy_and_motion": "As 68%, Ga 16%, Al 16%"}, {"frequency_cm-1": 197, "symmetry": "A2", "allowed_in": "neither Raman nor infrared", "gruneisen_parameter": 1.29, "slope_cm-1_per_GPa": 3.4, "kinetic_energy_and_motion": "As 100%"}, {"frequency_cm-1": 197, "symmetry": "A1", "allowed_in": "Raman", "gruneisen_parameter": 1.27, "slope_cm-1_per_GPa": 3.4, "kinetic_energy_and_motion": "As 100%"}, {"frequency_cm-1": 219, "symmetry": "A2", "allowed_in": "neither Raman nor infrared", "gruneisen_parameter": 1.14, "slope_cm-1_per_GPa": 3.4, "kinetic_energy_and_motion": "As 100%"}, {"frequency_cm-1": 229, "symmetry": "E", "allowed_in": "Raman and infrared", "gruneisen_parameter": 1.29, "slope_cm-1_per_GPa": 4.0, "kinetic_energy_and_motion": "Ga 66%, As 28%; stretches Ga–As"}, {"frequency_cm-1": 248, "symmetry": "E", "allowed_in": "Raman and infrared", "gruneisen_parameter": 1.62, "slope_cm-1_per_GPa": 5.4, "kinetic_energy_and_motion": "As 53%, Ga 47%; stretches Ga–As"}, {"frequency_cm-1": 250, "symmetry": "B1", "allowed_in": "Raman", "gruneisen_parameter": 1.32, "slope_cm-1_per_GPa": 4.4, "kinetic_energy_and_motion": "Ga 54%, As 45%; stretches Ga–As"}, {"frequency_cm-1": 257, "symmetry": "B2", "allowed_in": "Raman and infrared", "gruneisen_parameter": 1.45, "slope_cm-1_per_GPa": 5.0, "kinetic_energy_and_motion": "As 59%, Ga 41%; stretches Ga–As"}, {"frequency_cm-1": 336, "symmetry": "E", "allowed_in": "Raman and infrared", "gruneisen_parameter": 1.5, "slope_cm-1_per_GPa": 6.8, "kinetic_energy_and_motion": "Al 82%, As 18%; stretches Al–As"}, {"frequency_cm-1": 355, "symmetry": "B2", "allowed_in": "Raman and infrared", "gruneisen_parameter": 1.32, "slope_cm-1_per_GPa": 6.3, "kinetic_energy_and_motion": "Al 71%, As 28%; stretches Al–As"}, {"frequency_cm-1": 355, "symmetry": "E", "allowed_in": "Raman and infrared", "gruneisen_parameter": 1.26, "slope_cm-1_per_GPa": 6.0, "kinetic_energy_and_motion": "Al 77%, As 22%; stretches Al–As"}, {"frequency_cm-1": 365, "symmetry": "B1", "allowed_in": "Raman", "gruneisen_parameter": 1.23, "slope_cm-1_per_GPa": 6.1, "kinetic_energy_and_motion": "Al 87%; stretches Al–As"}], "bulk_modulus_GPa": 74, "percent_change_of_axes_for_1_percent_of_volume": {"a": 0.34, "c": 0.33}}, "ground_state": {"method": "r²SCAN", "program": "dft", "energy_above_hull_meV_per_atom": 4, "magnetic_order": "none"}, "notes_on_the_results": {"notes": ["A separate calculation of its harmonic spectrum, by frozen waves, found no imaginary mode at its own wavevectors."]}, "run_times": {"this_property": ["r²SCAN relaxation in a fixed cell, 5 runs (8 atoms, 200 k-points): from 10 s (1 step) to 21 s (2 steps) on 4 vCPUs (AMD EPYC), summing to 63 s.", "r²SCAN DFPT Γ-point phonons with their ground state, 3 runs (8 atoms, 75 k-points): 15 to 16 s each on 16 vCPUs (AMD EPYC), summing to 47 s.", "Together these used 17 vCPU-minutes."]}}